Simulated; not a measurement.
{"series": "Crystals in P4/mmm with 1 P, 1+4 Pd and 1 X in the primitive cell: Hall coefficients", "what_changes": "the element X, and at times its site or the structure's type", "about": "These values are gathered from the members' own records, and the series may have further members that aren't given here. A pair of members is compared in the methods that have both. The methods disagree on it if two put it in opposite orders, each by more than any stated margin, and it's otherwise too close to tell if one is within that margin. Signs are counted likewise. A percentage is null where the mean size is within the margin. Agreement between methods doesn't show that they're right.", "quantities": [{"quantity": "the mean weak-field Hall coefficient at 295 K, for equal mean free paths, in 1e-10 m³/C", "methods_and_checks": ["Plane-wave PAW DFT, on perfect crystals at zero pressure, some of which may really be disordered, or stable only at another pressure or temperature. The main method is r²SCAN. Every method takes the main one's 0 K lattice. The transport is semiclassical, and the scattering isn't calculated: all states are assumed to have equal paths. The mean is a third of the Hall tensor's trace, and is negative for electrons. Our Hall coefficients missed their lab check, which was fixed beforehand for equal paths. In 15 nonmagnetic compounds at room temperature, two of them silicides and none an aluminide, the main method's differed from the measured ones by a median 59%, with one sign wrong, and 5 of 14 elements' signs were wrong too. For equal times the compounds' differed by 57%, with no sign wrong. With the phonons' own scattering they differed by 39%, with no sign wrong, in the 14 that gave a value. Most of the measurements are of films or were read off figures, and three doubtful ones were left out. Other studies of three of our worst misses, which we looked for only afterwards, differ from those used by up to tenfold and lie nearer to ours, so these figures may overstate our errors up to twofold."], "members": [{"member": "MgPd5P (P4/mmm)", "note": "The mean Hall coefficient's sign depends on the scattering: r²SCAN's for equal paths is the opposite of that for equal times, and so may be wrong.", "r²SCAN": 3.85, "PBEsol": 4.41, "LAK": 3.4, "HSE06": 3.5, "r²SCAN with spin–orbit coupling": 3.8}, {"member": "Pd5ZnP (P4/mmm)", "r²SCAN": 2.37, "PBEsol": 2.98, "LAK": 2.3, "HSE06": 2.4, "r²SCAN with spin–orbit coupling": 2.31}, {"member": "Pd5GaP (P4/mmm)", "note": "Its lattice has imaginary harmonic phonons at 295 K in r²SCAN, of up to 2.6i meV. Whether the real crystal keeps this structure wasn't calculated. In r²SCAN the program warned that its phonons hadn't converged with their meshes. The mean Hall coefficient's sign depends on the scattering: r²SCAN's for equal paths is the opposite of that for equal times, and so may be wrong. In r²SCAN its bands' parts of the mean Hall coefficient for equal paths nearly cancel, so unequal scattering could change even its sign.", "r²SCAN": -2.7, "PBEsol": -3.08, "LAK": -2.28, "HSE06": -2.65, "r²SCAN with spin–orbit coupling": -2.45}, {"member": "Pd5AgP (P4/mmm)", "note": "In HSE06 the program warned of a possible lower state, with a gap or unpaired spins, though true metals can get that warning too. None was searched for. In r²SCAN its bands' parts of the mean Hall coefficient for equal paths nearly cancel, so unequal scattering could change even its sign.", "r²SCAN": -1.64, "PBEsol": -1.49, "LAK": -1.68, "HSE06": -1.58, "r²SCAN with spin–orbit coupling": -1.79}, {"member": "Pd5CdP (P4/mmm)", "note": "The mean Hall coefficient's sign depends on the scattering: r²SCAN's for equal paths is the opposite of that for equal times, and so may be wrong.", "r²SCAN": 2.31, "PBEsol": 2.24, "LAK": 2.35, "HSE06": 2.47, "r²SCAN with spin–orbit coupling": 2.26}, {"member": "Pd5InP (P4/mmm)", "note": "For a field along at least one axis, the Hall coefficient's sign depends on the scattering. In r²SCAN its bands' parts of the mean Hall coefficient for equal paths nearly cancel, so unequal scattering could change even its sign.", "r²SCAN": 0.218, "PBEsol": 0.413, "LAK": -0.003, "HSE06": -0.255, "r²SCAN with spin–orbit coupling": -0.202}, {"member": "Pd5SnP (P4/mmm)", "note": "The mean Hall coefficient's sign depends on the scattering: r²SCAN's for equal paths is the opposite of that for equal times, and so may be wrong.", "r²SCAN": -1.63, "PBEsol": -1.64, "LAK": -1.52, "HSE06": -1.7, "r²SCAN with spin–orbit coupling": -1.44}, {"member": "Pd5HgP (P4/mmm)", "note": "The mean Hall coefficient's sign depends on the scattering: r²SCAN's for equal paths is the opposite of that for equal times, and so may be wrong.", "r²SCAN": 1.43, "PBEsol": 1.13, "LAK": 1.78, "HSE06": 2.1, "r²SCAN with spin–orbit coupling": 1.28}, {"member": "Pd5TlP (P4/mmm)", "note": "The mean Hall coefficient's sign depends on the scattering: r²SCAN's for equal paths is the opposite of that for equal times, and so may be wrong. In r²SCAN its bands' parts of the mean Hall coefficient for equal paths nearly cancel, so unequal scattering could change even its sign.", "r²SCAN": -0.417, "PBEsol": -0.162, "LAK": -0.793, "HSE06": -0.921, "r²SCAN with spin–orbit coupling": -0.85}], "agreement": {"margin": 0.05, "all methods": {"on_each_member's_sign": {"agree": 8, "disagree": 1}, "on_each_pair's_order": {"agree": 34, "disagree": 2}}, "PBEsol against r²SCAN": {"on_each_member's_sign": {"agree": 9, "disagree": 0}, "on_each_pair's_order": {"agree": 35, "disagree": 0, "too_close_to_tell": 1}, "mean_difference": 0.112, "mean_absolute_difference_as_percent_of_the_mean_size": 15.3, "mean_absolute_difference_in_changes_between_members_as_percent_of_their_mean_size": 15.4}, "LAK against r²SCAN": {"on_each_member's_sign": {"agree": 8, "disagree": 0, "too_close_to_tell": 1}, "on_each_pair's_order": {"agree": 34, "disagree": 0, "too_close_to_tell": 2}, "mean_difference": -0.0263, "mean_absolute_difference_as_percent_of_the_mean_size": 12.5, "mean_absolute_difference_in_changes_between_members_as_percent_of_their_mean_size": 13.4}, "HSE06 against r²SCAN": {"on_each_member's_sign": {"agree": 8, "disagree": 1}, "on_each_pair's_order": {"agree": 34, "disagree": 1, "too_close_to_tell": 1}, "mean_difference": -0.0474, "mean_absolute_difference_as_percent_of_the_mean_size": 14.3, "mean_absolute_difference_in_changes_between_members_as_percent_of_their_mean_size": 15.7}, "r²SCAN with spin–orbit coupling against r²SCAN": {"on_each_member's_sign": {"agree": 8, "disagree": 1}, "on_each_pair's_order": {"agree": 34, "disagree": 0, "too_close_to_tell": 2}, "mean_difference": -0.097, "mean_absolute_difference_as_percent_of_the_mean_size": 10.6, "mean_absolute_difference_in_changes_between_members_as_percent_of_their_mean_size": 10.1}}}, {"quantity": "the mean weak-field Hall coefficient at 295 K, for equal relaxation times, in 1e-10 m³/C", "methods_and_checks": ["Plane-wave PAW DFT, on perfect crystals at zero pressure, some of which may really be disordered, or stable only at another pressure or temperature. The main method is r²SCAN. Every method takes the main one's 0 K lattice. The transport is semiclassical, and the scattering isn't calculated: all states are assumed to have equal times. The mean is a third of the Hall tensor's trace, and is negative for electrons. Our Hall coefficients missed their lab check, which was fixed beforehand for equal paths. In 15 nonmagnetic compounds at room temperature, two of them silicides and none an aluminide, the main method's differed from the measured ones by a median 59%, with one sign wrong, and 5 of 14 elements' signs were wrong too. For equal times the compounds' differed by 57%, with no sign wrong. With the phonons' own scattering they differed by 39%, with no sign wrong, in the 14 that gave a value. Most of the measurements are of films or were read off figures, and three doubtful ones were left out. Other studies of three of our worst misses, which we looked for only afterwards, differ from those used by up to tenfold and lie nearer to ours, so these figures may overstate our errors up to twofold."], "members": [{"member": "MgPd5P (P4/mmm)", "note": "The mean Hall coefficient's sign depends on the scattering: r²SCAN's for equal paths is the opposite of that for equal times, and so may be wrong.", "r²SCAN": -0.362, "PBEsol": -0.806, "LAK": 0.138, "HSE06": -0.339, "r²SCAN with spin–orbit coupling": -0.467}, {"member": "Pd5ZnP (P4/mmm)", "r²SCAN": 0.314, "PBEsol": 0.309, "LAK": 0.412, "HSE06": 0.379, "r²SCAN with spin–orbit coupling": 0.296}, {"member": "Pd5GaP (P4/mmm)", "note": "Its lattice has imaginary harmonic phonons at 295 K in r²SCAN, of up to 2.6i meV. Whether the real crystal keeps this structure wasn't calculated. In r²SCAN the program warned that its phonons hadn't converged with their meshes. The mean Hall coefficient's sign depends on the scattering: r²SCAN's for equal paths is the opposite of that for equal times, and so may be wrong. In r²SCAN its bands' parts of the mean Hall coefficient for equal paths nearly cancel, so unequal scattering could change even its sign.", "r²SCAN": 2.66, "PBEsol": 2.54, "LAK": 2.5, "HSE06": 2.63, "r²SCAN with spin–orbit coupling": 2.78}, {"member": "Pd5AgP (P4/mmm)", "note": "In HSE06 the program warned of a possible lower state, with a gap or unpaired spins, though true metals can get that warning too. None was searched for. In r²SCAN its bands' parts of the mean Hall coefficient for equal paths nearly cancel, so unequal scattering could change even its sign.", "r²SCAN": -1.75, "PBEsol": -1.67, "LAK": -1.79, "HSE06": -1.64, "r²SCAN with spin–orbit coupling": -1.72}, {"member": "Pd5CdP (P4/mmm)", "note": "The mean Hall coefficient's sign depends on the scattering: r²SCAN's for equal paths is the opposite of that for equal times, and so may be wrong.", "r²SCAN": -0.244, "PBEsol": -0.474, "LAK": 0.072, "HSE06": -0.076, "r²SCAN with spin–orbit coupling": -0.305}, {"member": "Pd5InP (P4/mmm)", "note": "For a field along at least one axis, the Hall coefficient's sign depends on the scattering. In r²SCAN its bands' parts of the mean Hall coefficient for equal paths nearly cancel, so unequal scattering could change even its sign.", "r²SCAN": 3.04, "PBEsol": 3.31, "LAK": 2.68, "HSE06": 3.16, "r²SCAN with spin–orbit coupling": 2.49}, {"member": "Pd5SnP (P4/mmm)", "note": "The mean Hall coefficient's sign depends on the scattering: r²SCAN's for equal paths is the opposite of that for equal times, and so may be wrong.", "r²SCAN": 0.936, "PBEsol": 0.89, "LAK": 1.03, "HSE06": 0.854, "r²SCAN with spin–orbit coupling": 1.33}, {"member": "Pd5HgP (P4/mmm)", "note": "The mean Hall coefficient's sign depends on the scattering: r²SCAN's for equal paths is the opposite of that for equal times, and so may be wrong.", "r²SCAN": -0.29, "PBEsol": -0.527, "LAK": 0.003, "HSE06": -0.083, "r²SCAN with spin–orbit coupling": -0.389}, {"member": "Pd5TlP (P4/mmm)", "note": "The mean Hall coefficient's sign depends on the scattering: r²SCAN's for equal paths is the opposite of that for equal times, and so may be wrong. In r²SCAN its bands' parts of the mean Hall coefficient for equal paths nearly cancel, so unequal scattering could change even its sign.", "r²SCAN": 2.38, "PBEsol": 2.56, "LAK": 1.95, "HSE06": 2.25, "r²SCAN with spin–orbit coupling": 1.96}], "agreement": {"margin": 0.05, "all methods": {"on_each_member's_sign": {"agree": 6, "disagree": 2, "too_close_to_tell": 1}, "on_each_pair's_order": {"agree": 31, "disagree": 3, "too_close_to_tell": 2}}, "PBEsol against r²SCAN": {"on_each_member's_sign": {"agree": 9, "disagree": 0}, "on_each_pair's_order": {"agree": 34, "disagree": 0, "too_close_to_tell": 2}, "mean_difference": -0.0613, "mean_absolute_difference_as_percent_of_the_mean_size": 13.5, "mean_absolute_difference_in_changes_between_members_as_percent_of_their_mean_size": 13.9}, "LAK against r²SCAN": {"on_each_member's_sign": {"agree": 6, "disagree": 2, "too_close_to_tell": 1}, "on_each_pair's_order": {"agree": 33, "disagree": 2, "too_close_to_tell": 1}, "mean_difference": 0.0346, "mean_absolute_difference_as_percent_of_the_mean_size": 19.1, "mean_absolute_difference_in_changes_between_members_as_percent_of_their_mean_size": 19.5}, "HSE06 against r²SCAN": {"on_each_member's_sign": {"agree": 9, "disagree": 0}, "on_each_pair's_order": {"agree": 35, "disagree": 0, "too_close_to_tell": 1}, "mean_difference": 0.0501, "mean_absolute_difference_as_percent_of_the_mean_size": 7.8, "mean_absolute_difference_in_changes_between_members_as_percent_of_their_mean_size": 7.2}, "r²SCAN with spin–orbit coupling against r²SCAN": {"on_each_member's_sign": {"agree": 9, "disagree": 0}, "on_each_pair's_order": {"agree": 34, "disagree": 1, "too_close_to_tell": 1}, "mean_difference": -0.0788, "mean_absolute_difference_as_percent_of_the_mean_size": 15.0, "mean_absolute_difference_in_changes_between_members_as_percent_of_their_mean_size": 16.5}}}, {"quantity": "the transverse magnetoresistance at 295 K, in 10 T and for a path of 10 nm, in %", "methods_and_checks": ["Plane-wave PAW DFT, on perfect crystals at zero pressure, some of which may really be disordered, or stable only at another pressure or temperature. The main method is r²SCAN. Every method takes the main one's 0 K lattice. The transport is semiclassical, and the scattering isn't calculated: all states are assumed to have equal paths. It's a mean over three axes at right angles, and has no lab check."], "members": [{"member": "MgPd5P (P4/mmm)", "r²SCAN": 1.5, "PBEsol": 1.4, "LAK": 1.4, "HSE06": 1.4, "r²SCAN with spin–orbit coupling": 1.4}, {"member": "Pd5ZnP (P4/mmm)", "r²SCAN": 1.1, "PBEsol": 1.2, "LAK": 1.1, "HSE06": 0.99, "r²SCAN with spin–orbit coupling": 1.1}, {"member": "Pd5GaP (P4/mmm)", "note": "Its lattice has imaginary harmonic phonons at 295 K in r²SCAN, of up to 2.6i meV. Whether the real crystal keeps this structure wasn't calculated. In r²SCAN the program warned that its phonons hadn't converged with their meshes.", "r²SCAN": 0.84, "PBEsol": 0.84, "LAK": 0.86, "HSE06": 0.77, "r²SCAN with spin–orbit coupling": 0.81}, {"member": "Pd5AgP (P4/mmm)", "note": "In HSE06 the program warned of a possible lower state, with a gap or unpaired spins, though true metals can get that warning too. None was searched for.", "r²SCAN": 1.4, "PBEsol": 1.6, "LAK": 1.3, "HSE06": 1.3, "r²SCAN with spin–orbit coupling": 1.3}, {"member": "Pd5CdP (P4/mmm)", "r²SCAN": 1.4, "PBEsol": 1.4, "LAK": 1.3, "HSE06": 1.3, "r²SCAN with spin–orbit coupling": 1.3}, {"member": "Pd5InP (P4/mmm)", "r²SCAN": 1.0, "PBEsol": 1.0, "LAK": 1.0, "HSE06": 1.0, "r²SCAN with spin–orbit coupling": 1.0}, {"member": "Pd5SnP (P4/mmm)", "r²SCAN": 0.93, "PBEsol": 0.92, "LAK": 0.97, "HSE06": 0.93, "r²SCAN with spin–orbit coupling": 0.83}, {"member": "Pd5HgP (P4/mmm)", "r²SCAN": 1.4, "PBEsol": 1.4, "LAK": 1.4, "HSE06": 1.5, "r²SCAN with spin–orbit coupling": 1.3}, {"member": "Pd5TlP (P4/mmm)", "r²SCAN": 1.1, "PBEsol": 1.1, "LAK": 1.0, "HSE06": 1.0, "r²SCAN with spin–orbit coupling": 0.96}], "agreement": {"margin": 0.01, "all methods": {"on_each_member's_sign": {"agree": 9, "disagree": 0}, "on_each_pair's_order": {"agree": 27, "disagree": 4, "too_close_to_tell": 5}}, "PBEsol against r²SCAN": {"on_each_member's_sign": {"agree": 9, "disagree": 0}, "on_each_pair's_order": {"agree": 29, "disagree": 1, "too_close_to_tell": 6}, "mean_difference": 0.0211, "mean_absolute_difference_as_percent_of_the_mean_size": 3.8, "mean_absolute_difference_in_changes_between_members_as_percent_of_their_mean_size": 29.7}, "LAK against r²SCAN": {"on_each_member's_sign": {"agree": 9, "disagree": 0}, "on_each_pair's_order": {"agree": 30, "disagree": 0, "too_close_to_tell": 6}, "mean_difference": -0.0378, "mean_absolute_difference_as_percent_of_the_mean_size": 4.3, "mean_absolute_difference_in_changes_between_members_as_percent_of_their_mean_size": 23.7}, "HSE06 against r²SCAN": {"on_each_member's_sign": {"agree": 9, "disagree": 0}, "on_each_pair's_order": {"agree": 29, "disagree": 1, "too_close_to_tell": 6}, "mean_difference": -0.0533, "mean_absolute_difference_as_percent_of_the_mean_size": 6.4, "mean_absolute_difference_in_changes_between_members_as_percent_of_their_mean_size": 26.6}, "r²SCAN with spin–orbit coupling against r²SCAN": {"on_each_member's_sign": {"agree": 9, "disagree": 0}, "on_each_pair's_order": {"agree": 31, "disagree": 1, "too_close_to_tell": 4}, "mean_difference": -0.0744, "mean_absolute_difference_as_percent_of_the_mean_size": 6.3, "mean_absolute_difference_in_changes_between_members_as_percent_of_their_mean_size": 19.4}}}, {"quantity": "the mean weak-field Hall coefficient at 295 K, for the phonons' own scattering, in 1e-10 m³/C", "methods_and_checks": ["Plane-wave PAW DFT, on perfect crystals at zero pressure, some of which may really be disordered, or stable only at another pressure or temperature. The main method is r²SCAN. The linearised Boltzmann equation was solved at 295 K, at each functional's own 0 K lattice and without spin–orbit coupling, with harmonic phonons and their couplings from density-functional perturbation theory. It leaves out thermal expansion, anharmonicity, defects and all other scattering. The mean is a third of the Hall tensor's trace, and is negative for electrons. Our Hall coefficients missed their lab check, which was fixed beforehand for equal paths. In 15 nonmagnetic compounds at room temperature, two of them silicides and none an aluminide, the main method's differed from the measured ones by a median 59%, with one sign wrong, and 5 of 14 elements' signs were wrong too. For equal times the compounds' differed by 57%, with no sign wrong. With the phonons' own scattering they differed by 39%, with no sign wrong, in the 14 that gave a value. Most of the measurements are of films or were read off figures, and three doubtful ones were left out. Other studies of three of our worst misses, which we looked for only afterwards, differ from those used by up to tenfold and lie nearer to ours, so these figures may overstate our errors up to twofold."], "members": [{"member": "Pd5GaP (P4/mmm)", "note": "Its lattice has imaginary harmonic phonons at 295 K in r²SCAN, of up to 2.6i meV. Whether the real crystal keeps this structure wasn't calculated. In r²SCAN the program warned that its phonons hadn't converged with their meshes. There's no value in r²SCAN."}, {"member": "Pd5AgP (P4/mmm)", "note": "In HSE06 the program warned of a possible lower state, with a gap or unpaired spins, though true metals can get that warning too. None was searched for.", "r²SCAN": -1.33}, {"member": "Pd5InP (P4/mmm)", "r²SCAN": 3.7}, {"member": "Pd5SnP (P4/mmm)", "r²SCAN": -0.205}]}]}